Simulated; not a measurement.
{"formula": "CaFe4(PO4)4", "space_group": "P-1", "property": "effective masses", "method": {"name": "r²SCAN+U without spin–orbit coupling or phonons, as the bare bands' conductivity masses, averaged over each edge's carriers at 300 K", "program": "The DFT code and BoltzTraP2 26.3.1"}, "notes": ["A carrier's mass is the harmonic mean over directions.", "The distance to the next band is the least at one k-point, among the states within 0.1 eV of the edge.", "The moments are held in their order, which a real crystal may have lost at 300 K. Another order, even of nearly the same energy, can halve or double a heavy mass.", "Values are capped at 50 mₑ. A heavier mass is only rough, and the interpolation's noise can make it far too light.", "These masses can depend strongly on the U, and with the same U two codes differed by a quarter in one of our tests. Real carriers in such a crystal may hop as small polarons, which are left out.", "The remaining notes are on the crystal's structure and ground state.", "In our tests on oxides, the gap in r²SCAN with a U missed measured ones by 0.5 eV on average, and was about as often too wide as too narrow.", "r²SCAN+U can choose the wrong magnetic order, or give one to a crystal that really has none."], "caution": "Some of these results are doubtful; see the notes after them.", "values": {"electron_mass_mₑ": "over 50", "electron_masses_by_direction_mₑ": {"along [110]": "over 50", "normal to the ab plane": "over 50", "at 21° from [1−10]": "over 50"}, "electron_density_of_states_mass_mₑ": 20, "effective_density_of_conduction_states_at_300_K_per_cm3": 2.3e+21, "distance_to_the_next_conduction_band_of_its_spin_eV": 0.1, "hole_mass_mₑ": "over 50", "hole_masses_by_direction_mₑ": {"along [110]": "over 50", "at 21° from [1−10]": "over 50", "normal to the ab plane": "over 50"}, "hole_density_of_states_mass_mₑ": 21, "effective_density_of_valence_states_at_300_K_per_cm3": 2.4e+21, "distance_to_the_next_valence_band_of_its_spin_eV": 0.02}, "structure": {"cell": {"a": 5.399, "b": 7.735, "c": 8.495, "alpha": 81.94, "beta": 91.22, "gamma": 105.05}, "sites": [["Ca", "1a", 0, 0, 0], ["Fe", "2i", 0.1362, 0.7216, 0.5292], ["Fe", "2i", 0.4305, 0.6779, 0.0393], ["P", "2i", 0.1351, 0.3519, 0.7995], ["P", "2i", 0.2948, 0.1411, 0.316], ["O", "2i", -0.0624, 0.5718, 0.3694], ["O", "2i", 0.1116, 0.7257, 0.0971], ["O", "2i", 0.1925, -0.0549, 0.3935], ["O", "2i", 0.2658, 0.1977, 0.8021], ["O", "2i", 0.0803, 0.2414, 0.3155], ["O", "2i", 0.3273, 0.4971, 0.8764], ["O", "2i", 0.4767, 0.7563, 0.5958], ["O", "2i", 0.3569, 0.1388, 0.1405]], "relaxed_in": "r²SCAN+U (U = 2.5 eV on Fe)", "starting_structure": "a calculated one from the Alexandria database"}, "ground_state": {"method": "r²SCAN+U", "program": "dft", "energy_above_hull_meV_per_atom": 71, "magnetic_order": "antiferromagnetic"}, "notes_on_the_results": {"notes": ["Electrons: 220 mₑ along [110], 2000 normal to the ab plane and 15000 at 21° from [1−10], with a harmonic mean of 600. Their density-of-states mass, with all bands and valleys, is 20.3 mₑ. At the edge's own wavevector, the next band of its spin lies 0.11 eV higher. Among the states within 0.1 eV of the edge, that vertical distance falls to about 0.10 eV.", "Holes: 75 mₑ along [110], 4800 at 21° from [1−10] and 23000 normal to the ab plane, with a harmonic mean of 220. Their density-of-states mass, with all bands and valleys, is 21.2 mₑ. At the edge's own wavevector, the next band of its spin lies 0.07 eV lower. Among the states within 0.1 eV of the edge, that vertical distance falls to about 0.02 eV.", "The magnetic cell is twice as large as the crystal's primitive cell. That folds the bands, so the next band can be the same one, brought from another wavevector.", "The remaining notes are on the crystal's structure and ground state.", "The crystal's relaxation moved far from the starting structure."], "on_the_method": {"known_error": "We have no test on magnets or on bands as narrow as its electrons' and holes', whose masses depend strongly on the functional and the U, and whose real carriers often hop as small polarons."}}, "run_times": {"this_property": ["r²SCAN+U single point with band energies, 4 runs (50 atoms, 64 k-points, spin-polarised): from 88 s (bands at 28 k-points) to 6.2 min (bands at 320 k-points) on 16 vCPUs, summing to 15 min.", "BoltzTraP2, band interpolation and Boltzmann transport (50 atoms, 16 bands, 42 irreducible k-points): 8 s on 4 vCPUs (AMD EPYC).", "Together these used 4.0 vCPU-hours."]}}